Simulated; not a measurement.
{"title": "Selective deposition: a molecule's loss from a full layer of AcOH [acetic acid] on methylated amorphous SiO₂ (a model of SiOCH), with 2.8 Si–CH₃ and 1.4 OH per nm², by NH₃ [ammonia]", "notation": "A star marks what is bound to the surface. Where an atom or a bond is called the face's, it may be the layer's.", "scope": "Only a few sorts of loss were searched, and “the by-product” is whatever leaves the layer. No other isomer of what leaves was searched.", "series": [{"series": "Selective deposition: a molecule's loss from a layer of AcOH [acetic acid] on each surface, by NH₃ [ammonia]", "what_changes": "the surface"}, {"series": "Selective deposition: a molecule's loss from a layer of each inhibitor on methylated amorphous SiO₂ (a model of SiOCH), with 2.8 Si–CH₃ and 1.4 OH per nm², by NH₃ [ammonia]", "what_changes": "the inhibitor"}, {"series": "Selective deposition: a molecule's loss from a layer of AcOH [acetic acid] on methylated amorphous SiO₂ (a model of SiOCH), with 2.8 Si–CH₃ and 1.4 OH per nm², by each co-reactant", "what_changes": "the co-reactant"}], "method": {"slab": "The slab was cut from a glass that the learned potential PET-MAD-S 1.6 quenched from the melt, and that r²SCAN+rVV10 relaxed to zero stress. Its lower part is held, and the cut bonds there are capped with H or OH. That potential chose which silanols to condense, and CH₃ then took the place of four of the six OH that were left. One OH lies in the open, and the other is sheltered, on a Si that also bears a CH₃. r²SCAN+rVV10 relaxed that, and found none of a learned potential's annealed forms lower. It carries a layer of C₂H₃O₂ from AcOH, held by O–Si bonds, in place of some of the face's OH (AcOH + OH* → C₂H₃O₂* + H₂O), with 1 in the cell, or 0.7 per nm². Learned potentials proposed that packing, and it's full by our own criterion. For each sort of loss up to three molecules were tried, from the half that the potential finds better held (or the nearest pairs, for a disulfide), and the easiest is given. A weaker one may go sooner, and the last ones later. For this record DFT relaxed all but the 34 held atoms of the slab's 114 (Si₂₉C₆H₂₂O₅₇), in a periodic cell of 12.05 by 12.04 Å at 91° (1.45 nm²) that is 27.5 Å high.", "dft": "Plane-wave PAW DFT, with a cutoff of 540 eV (around which the plane waves fade out), the Γ point alone, Gaussian smearing of 0.01 eV and a dipole correction. Each gas is one molecule in a box, at the same cutoff. Structures were converged on r²SCAN+rVV10's own forces, to 0.03 eV/Å unless a doubt says otherwise, by our optimiser, in which a learned potential only chooses the next point. Each energy is then a single point with a search for lower electronic states, magnetic ones included. The values in HSE06-D3(BJ), optB88-vdW, rev-vdW-DF2 and ωB97M-V are such single points on r²SCAN+rVV10's structures, and not those methods' own minima or saddles.", "search_for_poses": "The bound state is the lowest unreacted one that the searches for reactions met, so only places near the reacting sites were tried.", "search_for_reactions": "The sorts of reaction were chosen by rule, from the molecule's groups and the face's sites. Each was searched with the potential PET-MAD (PET-MAD-S 1.6, learned from r²SCAN without spin), with D3(BJ) added, from many docked starts at a few sites of each kind, by climbing from half-made bonds and by driving them. DFT followed the likeliest paths of the likeliest sorts, going by their tops and by how firmly their products are held. A product is its own path's, and a lower one may lie at another site. A saddle has a negative curvature in DFT, and was followed down on both sides. No barrier was searched for between the gas, the bound state and a path's own start. A lower path, or another reaction altogether, may exist.", "warnings": "The optimiser's points go through the program's interface for dynamics, which can warn of a trajectory's energy whenever the search jumps to an unrelated structure. A real change of electronic state at a given structure shows against its single point, and is then listed as a doubt.", "states": "All of these are r²SCAN+rVV10's, unless a key names another method. An atom's number is its place in the cell, and a bonded neighbour is any atom within about 1.3 times the sum of the covalent radii, which at a saddle can be a mere contact. Energies count from the surface before the step, with any arriving gas far away. An imaginary wavenumber is from DFT's curvature along a direction that the optimiser's model gave, so its size is a lower limit. A slab's gap and edges are those of the whole thin slab at its k-points, surface states and underside included, so they aren't the material's own. Where a molecule has no bound empty level, its LUMO is a state of its box. The dipole is the whole cell's, and is positive where its positive end is on top. Lists of vibrations hold the other atoms still, and so can give a smaller imaginary one. Positions are those of the molecule and the atoms that hold it, with the vacuum along +z."}, "known_errors": ["This method's transition states missed our check against measurements: r²SCAN+rVV10 put 18 of 19, mostly of small molecules on silicon and metals, lower against the gas than experiments do, and was off by 0.38 eV on average (76% of their mean size, or 3.7 decades in a rate at 250 °C), and rev-vdW-DF2 by 0.30 eV (59%). A second check judged r²SCAN+rVV10's mean errors by pass marks that we fixed beforehand. Its measurements are mostly of small molecules, and its desorptions mostly of weakly bound ones, near 200 K. The 55 free-energy barriers to desorption from metals were 22% off, mostly too high, which passes, but is no better than guessing one value for all (rev-vdW-DF2 was 30% off, mostly too low, and misses). Without Au and Ag r²SCAN+rVV10's error is 32%, which would miss. The 31 on bare oxides and graphite were 18% off, which passes (rev-vdW-DF2 was 29% off, and misses). The 20 prefactors of desorption were 1.5 decades off, mostly too high, which only just passes, but is no better than guessing one value for all. The 16 free-energy barriers to a first reaction on metals were 26% off, mostly too low, which misses (rev-vdW-DF2 was 26% off, mostly too low, and misses). The 14 free-energy barriers to a layer's decomposition on metals were 51% off, mostly too high, which misses, and is no better than guessing one value for all (rev-vdW-DF2 was 50% off, and misses). The worst was four times too high, in a perfect layer that left its fragments no free site, and 3 more layers gave no value. The 10 chances that a precursor reacts at a collision were 4.2 decades off, too high in 8, which misses, and is no better than guessing one value for all (rev-vdW-DF2 was 4.0 decades off, too high in 8, and misses). About half of those references are our estimates from the dose that saturates a face, whereas the calculation is for its best site. The 12 chances that H₂ or CH₄ reacts at a collision with a metal were 1.6 decades off, too high in 12, which passes (rev-vdW-DF2 was 1.0 decades off, too high in 10, and passes). The 43 full layers' densities were 27% off, which misses. On metals the outcome was right for 42 of 43 molecules that react on heating, and 18 of 27 that leave whole, which misses. Another 5 of its slowest cases hadn't ended. No rate was checked for a precursor of Mo, Ru or Hf, on a native oxide, or for any precursor on a layer.", "Outside the rates, energies are electronic ones, extrapolated to no smearing, with no zero-point, thermal or entropy terms and no spin–orbit coupling. They hold for this slab and coverage, and the slab's size wasn't varied for this case.", "The layer is one small, perfect patch, and its neighbours' rearranging adds noise to every energy. A molecule beside a gap, a step or an earlier loss may go much sooner. One that has made further bonds to the face or to its neighbours, which this layer leaves out, may go much later.", "These are calculated steps on ideal slabs, and no forecast of whether or where a film grows, even where the methods agree. A rule that we built on such steps called 22 of 50 published cases of selective deposition rightly (44%), where always saying “no selectivity” gets 25.", "The SiOCH slab may not be in its lowest form. "], "doubts": ["This is one patch of 1.5 nm² of one glass, whose sites differ from each other and from other patches'. It has strained small rings, and hollows about 5 Å deep. Its methyls are all on top, where a real low-k film also has them inside, and often pores."], "binding": {"value": {"quantity": "adsorption energy, which is negative where it binds. With its sign turned it's the barrier to desorption, if none lies in the way of adsorption", "eV": {"r²SCAN+rVV10": -0.36, "HSE06-D3(BJ)": -0.36, "optB88-vdW": -0.39, "rev-vdW-DF2": -0.34, "ωB97M-V": -0.31}, "agreement": "The slab's 5 methods with dispersion agree on the sign, and span 0.08 eV, or 22% of r²SCAN+rVV10's value."}, "held_by": "1 bond between its N and the face's Si and 1 hydrogen bond between its H and the face's O", "shortest_distances_Å": {"its N to the face's Si": 2.01, "its H to the face's O": 1.94}, "states": {"the surface alone": {"bonded_neighbours_Å": {"Si71": "O78 1.60, O65 1.61, O66 1.63, O110 1.66", "O111": "C109 1.21"}, "bader_charges_e": {"Si71": 3.35, "O111": -1.23}, "gap_eV": {"r²SCAN+rVV10": 5.8, "HSE06-D3(BJ)": 6.88}, "band_edges_from_the_vacuum_eV": {"r²SCAN+rVV10": {"highest_filled": -6.81, "lowest_empty": -1.01}, "HSE06-D3(BJ)": {"highest_filled": -7.73, "lowest_empty": -0.85}}, "dipole_e_Å": 0.18}, "the free molecule": {"bonded_neighbours_Å": {"N115": "H117 1.01, H116 1.01, H118 1.01", "H118": "N115 1.01"}, "bader_charges_e": {"N115": -1.05, "H118": 0.35}, "homo_lumo_gap_eV": {"r²SCAN+rVV10": 6.23, "HSE06-D3(BJ)": 6.76}}, "the bound molecule": {"bonded_neighbours_Å": {"Si71": "O78 1.65, O65 1.67, O66 1.67, O110 1.72, N115 2.01", "O111": "C109 1.22", "N115": "H116 1.01, H117 1.01, H118 1.02, Si71 2.01", "H118": "N115 1.02"}, "bader_charges_e": {"Si71": 3.35, "O111": -1.24, "N115": -1.23, "H118": 0.46, "sum over the atoms from the gas": 0.04}, "gap_eV": {"r²SCAN+rVV10": 5.72, "HSE06-D3(BJ)": 6.71}, "dipole_e_Å": 0.37}}, "vibrations": {"method": "r²SCAN+rVV10, harmonic, with imaginary wavenumbers written as negative", "moving_atoms": "H3NOSi", "zero_point_energy_less_the_reactants_eV": 0.15, "wavenumbers_per_cm": [3572, 3508, 3328, 1661, 1633, 1282, 1125, 839, 793, 627, 571, 547, 452, 355, 284, 265, 221, 210]}, "positions_Å": "O65 10.57 1.71 13.42; O66 10.64 -0.79 13.92; Si71 10.34 0.66 14.70; O78 8.83 1.20 15.06; C109 12.81 0.82 15.88; O110 11.66 1.40 15.52; O111 12.94 -0.37 16.05; N115 10.18 -0.50 16.33; H116 9.91 0.03 17.15; H117 9.52 -1.25 16.20; H118 11.12 -0.89 16.48"}, "reactions": [{"sort": "the group's replacement by the co-reactant", "equation": "C₂H₃O₂* + NH₃ → AcOH + NH₂*", "reacting_bonds": {"where_the_path's_search_began": "at a Si atom bonded to four O, for the first molecule that was tried", "bonds_to_form": ["H116–O111", "N115–Si71"], "bonds_to_break": ["N115–H116", "O110–Si71"]}, "outcome": "One saddle was found on the path.", "values": [{"quantity": "barrier, from the bound molecule to the highest saddle", "eV": {"r²SCAN+rVV10": 0.66, "HSE06-D3(BJ)": 0.68, "optB88-vdW": 0.65, "rev-vdW-DF2": 0.62, "ωB97M-V": 0.75}, "agreement": "The slab's 5 methods with dispersion span 0.13 eV, or 20% of r²SCAN+rVV10's value."}, {"quantity": "energy of the highest saddle, from the reactants apart", "eV": {"r²SCAN+rVV10": 0.29, "HSE06-D3(BJ)": 0.33, "optB88-vdW": 0.26, "rev-vdW-DF2": 0.27, "ωB97M-V": 0.44}, "agreement": "The slab's 5 methods with dispersion agree on the sign, and span 0.18 eV, or 62% of r²SCAN+rVV10's value."}, {"quantity": "reaction energy with all the products on the surface, from the reactants apart", "eV": {"r²SCAN+rVV10": -0.12, "HSE06-D3(BJ)": -0.15, "optB88-vdW": -0.18, "rev-vdW-DF2": -0.12, "ωB97M-V": -0.11}, "agreement": "The slab's 5 methods with dispersion agree on the sign, and span 0.07 eV, or 58% of r²SCAN+rVV10's value."}, {"quantity": "reaction energy with the by-product in the gas, from the reactants apart", "eV": {"r²SCAN+rVV10": 0.44, "HSE06-D3(BJ)": 0.38, "optB88-vdW": 0.44, "rev-vdW-DF2": 0.35, "ωB97M-V": 0.45}, "agreement": "The slab's 5 methods with dispersion agree on the sign, and span 0.10 eV, or 23% of r²SCAN+rVV10's value."}, {"quantity": "desorption energy of the by-product, which includes the surface's relaxation afterwards, with no barrier searched for", "eV": {"r²SCAN+rVV10": 0.57, "HSE06-D3(BJ)": 0.53, "optB88-vdW": 0.63, "rev-vdW-DF2": 0.46, "ωB97M-V": 0.56}, "agreement": "The slab's 5 methods with dispersion agree on the sign, and span 0.17 eV, or 30% of r²SCAN+rVV10's value."}], "states": [{"state": "the path's start", "is": "a minimum", "energy_eV": -0.33, "lengths_Å": {"H116–O111": 1.96, "N115–Si71": 2.01, "N115–H116": 1.02, "O110–Si71": 1.71}}, {"state": "the saddle", "is": "a saddle", "energy_eV": 0.29, "lengths_Å": {"H116–O111": 1.18, "N115–Si71": 1.81, "N115–H116": 1.32, "O110–Si71": 2.1}, "angles_deg": {"N115–H116–O111": 159, "H116–N115–Si71": 105, "O110–Si71–N115": 79}, "imaginary_wavenumber_per_cm": 540, "bonded_neighbours_Å": {"Si71": "O65 1.64, O66 1.65, O78 1.67, O110 2.10, N115 1.81", "O110": "C109 1.26, Si71 2.10", "O111": "H116 1.18, C109 1.28", "N115": "H117 1.01, H118 1.02, H116 1.32, Si71 1.81", "H116": "O111 1.18, N115 1.32"}, "bader_charges_e": {"Si71": 3.32, "O110": -1.31, "O111": -1.22, "N115": -1.44, "H116": 0.58}, "gap_eV": {"r²SCAN+rVV10": 6.03, "HSE06-D3(BJ)": 6.98}, "dipole_e_Å": 0.19}, {"state": "the path's end", "is": "a minimum", "energy_eV": -0.12, "lengths_Å": {"H116–O111": 1.0, "N115–Si71": 1.72, "N115–H116": 1.8, "O110–Si71": 3.18}, "bonded_neighbours_Å": {"Si71": "O78 1.62, O65 1.62, O66 1.64, N115 1.72", "O110": "C109 1.22", "O111": "H116 1.00, C109 1.33", "N115": "H117 1.01, H118 1.01, Si71 1.72", "H116": "O111 1.00"}, "bader_charges_e": {"Si71": 3.33, "O110": -1.26, "O111": -1.21, "N115": -1.54, "H116": 0.62}, "gap_eV": {"r²SCAN+rVV10": 5.34, "HSE06-D3(BJ)": 6.4}, "dipole_e_Å": 0.16}, {"state": "the surface after the step", "is": "a minimum", "lengths_Å": {"N115–Si71": 1.68}, "bonded_neighbours_Å": {"Si71": "O78 1.62, O65 1.63, O66 1.65, N115 1.68", "N115": "H117 1.01, H118 1.01, Si71 1.68"}, "bader_charges_e": {"Si71": 3.33, "N115": -1.59}, "gap_eV": {"r²SCAN+rVV10": 5.46, "HSE06-D3(BJ)": 6.41}, "band_edges_from_the_vacuum_eV": {"r²SCAN+rVV10": {"highest_filled": -6.69, "lowest_empty": -1.23}, "HSE06-D3(BJ)": {"highest_filled": -7.47, "lowest_empty": -1.05}}, "dipole_e_Å": 0.03}, {"state": "the leaving gas", "is": "a molecule of C₂H₄O₂", "lengths_Å": {"H116–O111": 0.97}, "bonded_neighbours_Å": {"O110": "C109 1.20", "O111": "H116 0.97, C109 1.36", "H116": "O111 0.97"}, "bader_charges_e": {"O110": -1.23, "O111": -1.15, "H116": 0.59}, "homo_lumo_gap_eV": {"r²SCAN+rVV10": 6.05, "HSE06-D3(BJ)": 7.24}}], "vibrations_at_its_top": {"method": "r²SCAN+rVV10, harmonic, with imaginary wavenumbers written as negative", "moving_atoms": "C2H6NO3Si", "zero_point_energy_less_the_reactants_eV": 0.02, "wavenumbers_per_cm": [3573, 3477, 3157, 3114, 3045, 1762, 1631, 1591, 1479, 1463, 1454, 1424, 1370, 1058, 1035, 996, 980, 940, 885, 867, 738, 624, 620, 598, 562, 489, 430, 416, 363, 310, 248, 217, 177, 145, 105, 84, 73, 23, -556]}, "positions_Å": {"the saddle": "O65 10.74 1.81 13.46; O66 10.66 -0.86 13.90; Si71 10.44 0.63 14.57; O78 8.81 1.00 14.71; C108 14.49 1.95 15.59; C109 13.07 1.53 15.75; O110 12.51 0.85 14.85; O111 12.46 1.89 16.83; H112 15.12 1.06 15.52; H113 14.81 2.56 16.43; H114 14.61 2.49 14.65; N115 10.57 0.39 16.36; H116 11.45 1.28 16.77; H117 9.66 0.36 16.81; H118 11.06 -0.48 16.56", "the surface after the step": "O65 10.76 1.79 13.42; O66 10.60 -0.81 13.89; Si71 10.32 0.68 14.53; O78 8.78 1.05 14.84; N115 11.19 0.74 15.96; H117 11.11 1.50 16.61; H118 12.04 0.21 16.10"}}], "rates": {"about": "Rates are by transition-state theory, from each named method's energies on r²SCAN+rVV10's structures, with a value for each temperature. The spread is the range of the methods' logarithms. rev-vdW-DF2 and optB88-vdW are close kin, so their agreement shows little. Gases are ideal, with their translation, rigid rotation, symmetry number and spin. Calculated vibrations are r²SCAN+rVV10's harmonic ones, of the whole molecule and of the surface's light atoms that it engages. A small imaginary one counts as real, and any under 50 cm⁻¹ is raised to that. Every site is taken to cover 0.2 nm², to match the calculated one, to ignore its neighbours and to trap each molecule that strikes it while it's empty. Desorption follows from that by detailed balance. “At once” marks a constant over kT/h, about 10¹³ s⁻¹, where this theory fails and no spread is given. A reaction's rate is how fast an unreacted site is converted for good, if that were its only reaction. A layer's group that leaves as a molecule counts as lost only once it's in the gas. The rate includes the wait for a molecule, so it can't exceed the collisions, and methods that all reach that limit may still differ on the barrier. Tunnelling, other conformers and a weakly bound molecule's free gliding are left out, so the spread isn't the whole error. These are single steps on an ideal face, and not rates of growth.", "celsius": [150, 250, 350, 450], "gas_pressure_Pa": 10, "log10_collisions_with_a_site_per_second": [4.8, 4.7, 4.7, 4.7], "the_whole_molecule": {"vibrations": "calculated", "entropy_of_adsorption_J_per_mol_K_at_250_C_and_1_bar": -159, "desorption": {"log10_rate_constant_per_second": {"r²SCAN+rVV10": ["at once", "at once", "at once", "at once"], "rev-vdW-DF2": ["at once", "at once", "at once", "at once"], "optB88-vdW": ["at once", "at once", "at once", "at once"], "HSE06-D3(BJ)": ["at once", "at once", "at once", "at once"], "ωB97M-V": ["at once", "at once", "at once", "at once"]}}, "log10_share_of_sites_taken_if_it_did_not_react": {"r²SCAN+rVV10": [-9.4, -9.9, -10.3, -10.6], "rev-vdW-DF2": [-9.6, -10.2, -10.5, -10.7], "optB88-vdW": [-9.1, -9.7, -10.1, -10.4], "HSE06-D3(BJ)": [-9.4, -10.0, -10.3, -10.6], "ωB97M-V": [-10.0, -10.4, -10.7, -10.9], "spread": [0.9, 0.7, 0.6, 0.5]}}, "reactions": [{"equation": "C₂H₃O₂* + NH₃ → AcOH + NH₂*", "vibrations": "calculated", "over_its_transition_state_from_the_bound_molecule": {"log10_prefactor_per_second_at_250_C": 12.5, "arrhenius_activation_energy_eV_at_250_C": {"r²SCAN+rVV10": 0.54, "rev-vdW-DF2": 0.5, "optB88-vdW": 0.53, "HSE06-D3(BJ)": 0.57, "ωB97M-V": 0.64}, "log10_rate_constant_per_second": {"r²SCAN+rVV10": [6.1, 7.3, 8.1, 8.7], "rev-vdW-DF2": [6.6, 7.7, 8.5, 9.0], "optB88-vdW": [6.1, 7.3, 8.2, 8.8], "HSE06-D3(BJ)": [5.8, 7.0, 7.9, 8.6], "ωB97M-V": [4.9, 6.4, 7.3, 8.1], "spread": [1.7, 1.3, 1.2, 0.9]}}, "log10_reverse_rate_constant_per_second": {"r²SCAN+rVV10": [8.1, 8.8, 9.4, 9.7], "rev-vdW-DF2": [8.4, 9.1, 9.6, 9.9], "optB88-vdW": [7.7, 8.6, 9.1, 9.5], "HSE06-D3(BJ)": [7.4, 8.3, 8.9, 9.3], "ωB97M-V": [6.5, 7.6, 8.3, 8.8], "spread": [1.9, 1.5, 1.3, 1.1]}, "desorption_of_its_by_product": {"log10_rate_constant_per_second": {"r²SCAN+rVV10": [12.2, "at once", "at once", "at once"], "rev-vdW-DF2": ["at once", "at once", "at once", "at once"], "optB88-vdW": [11.5, 12.7, "at once", "at once"], "HSE06-D3(BJ)": [12.6, "at once", "at once", "at once"], "ωB97M-V": [12.3, "at once", "at once", "at once"]}}, "log10_chance_that_a_colliding_molecule_reacts_before_it_leaves": {"r²SCAN+rVV10": [-8.1, -7.4, -6.9, -6.5], "rev-vdW-DF2": [-7.9, -7.2, -6.7, -6.4], "optB88-vdW": [-7.7, -7.1, -6.7, -6.3], "HSE06-D3(BJ)": [-8.5, -7.7, -7.1, -6.7], "ωB97M-V": [-9.8, -8.8, -8.1, -7.5], "spread": [2.1, 1.7, 1.4, 1.2]}, "log10_rate_per_site_per_second": {"r²SCAN+rVV10": [-3.3, -2.7, -2.2, -1.8], "rev-vdW-DF2": [-3.1, -2.5, -2.0, -1.7], "optB88-vdW": [-3.0, -2.4, -1.9, -1.6], "HSE06-D3(BJ)": [-3.7, -2.9, -2.4, -2.0], "ωB97M-V": [-5.1, -4.1, -3.4, -2.9], "spread": [2.1, 1.7, 1.5, 1.3]}}]}, "run_times": ["r²SCAN+rVV10 relaxation, with the learned potential PET-MAD choosing the steps, 5 runs (110 to 118 atoms): 50 to 123 s each on 16 vCPUs (AMD EPYC).", "r²SCAN+rVV10 single point, with a search for lower electronic states, 8 runs (110 to 118 atoms): 69 to 82 s each on 16 vCPUs (AMD EPYC).", "r²SCAN+rVV10 relaxation of a molecule in the DFT code, with the learned potential PET-MAD choosing the steps, 2 runs (4 to 8 atoms): 15 to 37 s each on 8 vCPUs (AMD EPYC, Intel Xeon).", "r²SCAN+rVV10 single point of a molecule in the DFT code, with a search for lower electronic states, 2 runs (4 to 8 atoms): 16 to 37 s each on 8 vCPUs (AMD EPYC, Intel Xeon).", "search for the step's paths with the learned potential PET-MAD and D3(BJ) (118 atoms): 4,832 s on 32 vCPUs (AMD EPYC).", "r²SCAN+rVV10 search for saddles and their ends in the DFT code, with the learned potential PET-MAD choosing the steps (118 atoms): 386 s on 16 vCPUs (AMD EPYC).", "anneals by molecular dynamics, and relaxations with a learned potential, and not DFT (110 atoms): 53 s on one shared H100.", "rev-vdW-DF2 single point of a molecule in the DFT code, with a search for lower electronic states, 2 runs (4 to 8 atoms): 9 to 28 s each on 8 vCPUs (AMD EPYC, Intel Xeon).", "optB88-vdW single point of a molecule in the DFT code, with a search for lower electronic states, 2 runs (4 to 8 atoms): 11 to 24 s each on 8 vCPUs (AMD EPYC, Intel Xeon).", "HSE06-D3(BJ) single point of a molecule in the DFT code, with a search for lower electronic states, 2 runs (4 to 8 atoms): 10 to 29 s each on 8 vCPUs (AMD EPYC, Intel Xeon).", "ωB97M-V single point of a molecule in the DFT code, with a search for lower electronic states, 2 runs (4 to 8 atoms): 28 to 142 s each on 8 vCPUs (AMD EPYC, Intel Xeon).", "rev-vdW-DF2 single point, with a search for lower electronic states (114 atoms): 50 s on 16 vCPUs (AMD EPYC).", "optB88-vdW single point, with a search for lower electronic states (114 atoms): 42 s on 16 vCPUs (AMD EPYC).", "HSE06-D3(BJ) single point, with a search for lower electronic states (114 atoms): 13 s on one H200.", "ωB97M-V single point, with a search for lower electronic states (114 atoms): 29 s on one H200.", "rev-vdW-DF2 single points on 4 structures in the DFT code, with a search for lower electronic states (118 atoms): 188 s on 16 vCPUs (AMD EPYC).", "optB88-vdW single points on 4 structures in the DFT code, with a search for lower electronic states (118 atoms): 200 s on 16 vCPUs (AMD EPYC).", "HSE06-D3(BJ) single points on 4 structures in the DFT code, with a search for lower electronic states (118 atoms): 58 s on one H100.", "ωB97M-V single points on 4 structures in the DFT code, with a search for lower electronic states (118 atoms): 96 s on one H200.", "r²SCAN+rVV10 force constants by finite differences in the DFT code, 7 runs (110 to 118 atoms): 160 to 1,054 s each on 16 vCPUs (AMD EPYC, Intel Xeon).", "r²SCAN+rVV10 force constants by finite differences in the DFT code, 2 runs (4 to 8 atoms): 62 to 235 s each on 8 vCPUs (AMD EPYC, Intel Xeon)."]}